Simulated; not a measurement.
{"formula": "CaZn7O8", "space_group": "P3m1", "property": "orbital make-up of the electronic states", "method": {"name": "r²SCAN, with Löwdin's projections of the states", "program": "our DFT code", "known_error": "In our tests on 61 crystals, our DFT code and VASP agreed within 0.05 eV on a centre and 1 point on a share nine times in ten, but another choice of orbitals often changes a share by 10 to 60% of itself, and typically moves a centre by 0.1 eV, or by 0.3 for an early metal's d and 0.7 for a metal's p."}, "notes": ["Our DFT code projects the states on free atoms' orbitals, made orthogonal by Löwdin's method, and our own script averages over energy, so counts and shares are approximate.", "A shell's centre is the mean energy of the middle 80% of its filled states, over all its element's atoms, and its marks are the means around their 10% and 90% points. Its count includes its share of the bonds, so a formally empty shell has one too.", "What a shell has below the lowest energy that is counted, as in the 2s bands of N, O and F, is left out, so its count can be short.", "In our tests against measurement (in arXiv:1505.05245 and arXiv:2007.11150), r²SCAN put the d states of Zn and Cd 1.6 to 3.2 eV too high.", "Energies are from the valence-band top, and states are counted down to −12 eV, or −17 for Zn 3d. A shell may have gaps between its marks, so its centre is a mean and needn't be a level. Weight in a distant band can pull a mark far out, and the centre too.", "The shares of the highest filled and the lowest empty state are means over any states that are degenerate with them. Those within 0.3 eV can differ, since a flatter band nearby can outweigh that state.", "The empty d shell of Ca is projected on for the shares, and not for the counts.", "The d shell of Ca is wide enough to take in part of the neighbours' states, so its weight in the filled states can be too high.", "The remaining notes are on the crystal's structure and ground state.", "The gap of an oxide of Zn, Cd, In or tetravalent Sn in r²SCAN is often half the real one."], "caution": "Some of these results are doubtful; see the notes after them.", "values": {"filled_shells": {"Zn 3d": {"electrons_per_atom": 9.9, "centre_eV": -4.49, "lower_mark_eV": -5.5, "upper_mark_eV": -2.2}, "O 2p": {"electrons_per_atom": 5.4, "centre_eV": -2.67, "lower_mark_eV": -5.5, "upper_mark_eV": -0.6}}, "shares_within_0.3_eV_of_the_valence_band_top_percent": {"O 2p": 75, "Zn 3d": 22, "Ca 3d": 1, "the rest": 2}, "shares_within_0.3_eV_of_the_conduction_band_bottom_percent": {"O 2p": 8, "Zn 3d": 1, "the rest": 91}, "shares_of_the_highest_filled_state_percent": {"O 2p": 74, "Zn 3d": 24, "Ca 3d": 1, "the rest": 1}, "shares_of_the_lowest_empty_state_percent": {"O 2p": 1, "the rest": 99}}, "structure": {"cell": {"a": 6.602, "c": 5.25}, "sites": [["Ca", "1a", 0, 0, 0], ["Zn", "1b", "1/3", "2/3", 0.4976], ["Zn", "3d", 0.5001, 0.4999, 0.9967], ["Zn", "3d", 0.8285, 0.1715, 0.5012], ["O", "1a", 0, 0, 0.4307], ["O", "1b", "1/3", "2/3", 0.8796], ["O", "3d", 0.4987, 0.5013, 0.3764], ["O", "3d", 0.8196, 0.1804, 0.873]], "relaxed_in": "r²SCAN", "starting_structure": "a calculated one, made by putting other elements into a structure from the Materials Project or the Crystallography Open Database and relaxing it with the learned potential PET-OMat"}, "ground_state": {"method": "r²SCAN", "program": "our DFT code", "energy_above_hull_meV_per_atom": 39, "magnetic_order": "none"}, "notes_on_the_results": {"notes": ["The rest of the states lies in shells that aren't named, such as most elements' outer s, or in no orbital, as between the atoms. At the conduction-band bottom it is so large that the named shells are a poor description. Most metals' empty p shells aren't projected on, so their neighbours' counts and shares take in part of that weight."]}, "run_times": {"this_property": ["Our DFT code, r²SCAN single point with density of states, 2 runs (16 atoms, 5×5×5 k-mesh, 1,100-point k-mesh for the density of states): 25 to 30 s each on 16 vCPUs (AMD EPYC).", "Of these, the runs added for the analysis of the shells (methods run: r²SCAN) used 6.7 vCPU-minutes.", "Of these, the runs added for the analysis of the band edges (methods run: r²SCAN) used 8.0 vCPU-minutes.", "A calculation may also rest on runs that weren't added for it."]}}